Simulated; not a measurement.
{"formula": "Y5SbAs4", "space_group": "I4/m", "property": "Bader charges", "method": {"name": "r²SCAN+rVV10, with Bader's analysis of the density", "program": "our DFT code", "known_error": "In our tests on over 100 crystals, our DFT code's and VASP's mean charges of an element differed by 0.01 e in the median, and by about 0.3 e at most, in perchlorates, where our DFT code's match a calculation with all the electrons."}, "notes": ["A Bader charge is not an oxidation state: in a salt it's usually smaller, and in an alloy it also counts how the atoms share the space.", "Our own script averages the atoms' charges, and gives any maximum of the density on a bond between two like atoms of a non-metal or metalloid to those atoms.", "Electrons between the atoms, as in an electride, count as an atom's unless the density has a maximum there.", "The values leave out spin–orbit coupling."], "structure": {"cell": {"a": 9.296, "c": 5.895}, "sites": [["Y", "2a", 0, 0, 0], ["Y", "8h", 0.1905, 0.3964, 0], ["Sb", "2b", 0, 0, 0.5], ["As", "8h", 0.1025, 0.6999, 0]], "relaxed_in": "r²SCAN+rVV10", "starting_structure": "a calculated one from the Alexandria database"}, "values": {"mean_charges_e": {"Y": 1.8, "Sb": -1.7, "As": -1.83}, "mean_basin_volumes_Å3": {"Y": 15.8, "Sb": 38.9, "As": 34.2}}, "ground_state": {"method": "r²SCAN+rVV10", "program": "our DFT code", "energy_above_hull_meV_per_atom": 26, "magnetic_order": "none"}, "run_times": {"this_property": ["Our DFT code, r²SCAN+rVV10 single point with Bader charges (10 atoms, 360 k-points): 12 s on 16 vCPUs (AMD EPYC)."]}}